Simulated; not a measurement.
{"formula": "Sr2Mg2Sb3", "space_group": "C2/m", "property": "infrared spectrum", "method": {"name": "r²SCAN+rVV10, from the harmonic vibrations at Γ and the Born charges, with the response to a field in r²SCAN", "program": "dft", "known_error": "In our tests of r²SCAN on 200 measured infrared and Raman lines of 41 crystals, half of the frequencies were within 1.6% and nine in ten within 7%, soft ones worst, but no intensity was compared with a measurement."}, "notes": ["By symmetry, the optical modes are 14Ag + 7Bg, seen in Raman spectra alone; and 6Au + 12Bu, seen in infrared spectra alone.", "Only a few kinds of bond are examined in naming a mode's motion, so it may also stretch others.", "The lines are at their harmonic, transverse frequencies. Stability away from Γ wasn't calculated. Intensities are areas, averaged over directions and for a mole of the formula as it's written. A relative one has the largest as 100, and is null where symmetry forbids the line. Brackets give the direction of the field that is absorbed. Only the main shares of the kinetic energy are given.", "The values leave out spin–orbit coupling.", "The remaining notes are on the crystal's structure and ground state.", "Without spin–orbit coupling, a narrow gap in r²SCAN+rVV10 of a compound of Sb, Te, Hg or Tl can be too wide as well as too narrow."], "values": {"infrared_active_lines": 18, "strongest_line_cm-1": 219, "its_intensity_km_per_mol": 323, "total_intensity_km_per_mol": 1648, "highest_polar_longitudinal_frequency_cm-1": 270, "lines": [{"frequency_cm-1": 48, "symmetry": "Bg", "relative_intensity": null, "raman_active": true, "kinetic_energy": "Sb 73%, Sr 25%"}, {"frequency_cm-1": 58, "symmetry": "Ag", "relative_intensity": null, "raman_active": true, "kinetic_energy": "Sb 75%"}, {"frequency_cm-1": 62, "symmetry": "Bg", "relative_intensity": null, "raman_active": true, "kinetic_energy": "Sb 72%, Sr 18%"}, {"frequency_cm-1": 68, "symmetry": "Bu (⊥ b)", "relative_intensity": 1, "raman_active": false, "kinetic_energy": "Sb 57%, Sr 37%"}, {"frequency_cm-1": 71, "symmetry": "Au (∥ b)", "relative_intensity": 0, "raman_active": false, "kinetic_energy": "Sb 89%"}, {"frequency_cm-1": 75, "symmetry": "Ag", "relative_intensity": null, "raman_active": true, "kinetic_energy": "Sb 74%, Sr 18%"}, {"frequency_cm-1": 75, "symmetry": "Bg", "relative_intensity": null, "raman_active": true, "kinetic_energy": "Sb 83%"}, {"frequency_cm-1": 76, "symmetry": "Au (∥ b)", "relative_intensity": 0, "raman_active": false, "kinetic_energy": "Sb 50%, Sr 46%"}, {"frequency_cm-1": 76, "symmetry": "Bu (⊥ b)", "relative_intensity": 10, "raman_active": false, "kinetic_energy": "Sb 63%, Sr 36%"}, {"frequency_cm-1": 77, "symmetry": "Ag", "relative_intensity": null, "raman_active": true, "kinetic_energy": "Sb 56%, Sr 41%"}, {"frequency_cm-1": 84, "symmetry": "Ag", "relative_intensity": null, "raman_active": true, "kinetic_energy": "Sr 76%, Sb 22%"}, {"frequency_cm-1": 91, "symmetry": "Bu (⊥ b)", "relative_intensity": 10, "raman_active": false, "kinetic_energy": "Sb 78%, Sr 17%"}, {"frequency_cm-1": 94, "symmetry": "Ag", "relative_intensity": null, "raman_active": true, "kinetic_energy": "Sb 55%, Sr 43%"}, {"frequency_cm-1": 95, "symmetry": "Bg", "relative_intensity": null, "raman_active": true, "kinetic_energy": "Sr 76%, Sb 21%"}, {"frequency_cm-1": 98, "symmetry": "Au (∥ b)", "relative_intensity": 14, "raman_active": false, "kinetic_energy": "Sr 51%, Sb 44%"}, {"frequency_cm-1": 105, "symmetry": "Bu (⊥ b)", "relative_intensity": 8, "raman_active": false, "kinetic_energy": "Sb 68%, Sr 31%"}, {"frequency_cm-1": 111, "symmetry": "Bu (⊥ b)", "relative_intensity": 2, "raman_active": false, "kinetic_energy": "Sb 62%, Sr 34%"}, {"frequency_cm-1": 111, "symmetry": "Ag", "relative_intensity": null, "raman_active": true, "kinetic_energy": "Sr 62%, Sb 36%"}, {"frequency_cm-1": 113, "symmetry": "Bg", "relative_intensity": null, "raman_active": true, "kinetic_energy": "Sr 71%, Sb 25%"}, {"frequency_cm-1": 115, "symmetry": "Bu (⊥ b)", "relative_intensity": 61, "raman_active": false, "kinetic_energy": "Sr 64%, Sb 34%"}, {"frequency_cm-1": 117, "symmetry": "Au (∥ b)", "relative_intensity": 45, "raman_active": false, "kinetic_energy": "Sr 68%, Sb 29%"}, {"frequency_cm-1": 122, "symmetry": "Ag", "relative_intensity": null, "raman_active": true, "kinetic_energy": "Sb 57%, Sr 41%"}, {"frequency_cm-1": 127, "symmetry": "Bu (⊥ b)", "relative_intensity": 61, "raman_active": false, "kinetic_energy": "Sr 68%, Sb 32%"}, {"frequency_cm-1": 130, "symmetry": "Ag", "relative_intensity": null, "raman_active": true, "kinetic_energy": "Sb 66%, Sr 32%"}, {"frequency_cm-1": 140, "symmetry": "Bu (⊥ b)", "relative_intensity": 4, "raman_active": false, "kinetic_energy": "Sb 50%, Sr 47%"}, {"frequency_cm-1": 141, "symmetry": "Ag", "relative_intensity": null, "raman_active": true, "kinetic_energy": "Sr 62%, Sb 37%"}, {"frequency_cm-1": 172, "symmetry": "Ag", "relative_intensity": null, "raman_active": true, "kinetic_energy": "Sb 85%", "motion": "stretches Sb–Sb"}, {"frequency_cm-1": 193, "symmetry": "Bu (⊥ b)", "relative_intensity": 21, "raman_active": false, "kinetic_energy": "Mg 91%", "motion": "stretches Mg–Sb"}, {"frequency_cm-1": 197, "symmetry": "Ag", "relative_intensity": null, "raman_active": true, "kinetic_energy": "Mg 84%", "motion": "stretches Mg–Sb"}, {"frequency_cm-1": 212, "symmetry": "Bu (⊥ b)", "relative_intensity": 74, "raman_active": false, "kinetic_energy": "Mg 88%", "motion": "stretches Mg–Sb"}, {"frequency_cm-1": 214, "symmetry": "Bg", "relative_intensity": null, "raman_active": true, "kinetic_energy": "Mg 84%, Sb 16%", "motion": "stretches Mg–Sb"}, {"frequency_cm-1": 219, "symmetry": "Au (∥ b)", "relative_intensity": 100, "raman_active": false, "kinetic_energy": "Mg 85%", "motion": "stretches Mg–Sb"}, {"frequency_cm-1": 228, "symmetry": "Ag", "relative_intensity": null, "raman_active": true, "kinetic_energy": "Mg 90%", "motion": "stretches Mg–Sb"}, {"frequency_cm-1": 239, "symmetry": "Au (∥ b)", "relative_intensity": 12, "raman_active": false, "kinetic_energy": "Mg 89%", "motion": "stretches Mg–Sb"}, {"frequency_cm-1": 240, "symmetry": "Ag", "relative_intensity": null, "raman_active": true, "kinetic_energy": "Mg 89%", "motion": "stretches Mg–Sb"}, {"frequency_cm-1": 241, "symmetry": "Bg", "relative_intensity": null, "raman_active": true, "kinetic_energy": "Mg 89%", "motion": "stretches Mg–Sb"}, {"frequency_cm-1": 253, "symmetry": "Bu (⊥ b)", "relative_intensity": 51, "raman_active": false, "kinetic_energy": "Mg 92%", "motion": "stretches Mg–Sb"}, {"frequency_cm-1": 264, "symmetry": "Bu (⊥ b)", "relative_intensity": 35, "raman_active": false, "kinetic_energy": "Mg 88%", "motion": "stretches Mg–Sb"}, {"frequency_cm-1": 280, "symmetry": "Ag", "relative_intensity": null, "raman_active": true, "kinetic_energy": "Mg 91%", "motion": "stretches Mg–Sb"}]}, "structure": {"cell": {"a": 17.389, "b": 4.718, "c": 13.083, "beta": 125.79}, "sites": [["Sr", "4i", 0.1091, 0, 0.4581], ["Sr", "4i", 0.233, 0, 0.832], ["Mg", "4i", 0.0859, 0, 0.1568], ["Mg", "4i", 0.4582, 0, 0.1834], ["Sb", "4i", 0.1197, 0, 0.9678], ["Sb", "4i", 0.3435, 0, 0.6894], ["Sb", "4i", 0.4179, 0, 0.3719]], "relaxed_in": "r²SCAN+rVV10", "starting_structure": "a calculated one from the Alexandria database"}, "ground_state": {"method": "r²SCAN+rVV10", "program": "dft", "energy_above_hull_meV_per_atom": 15, "magnetic_order": "none"}, "notes_on_the_results": {"notes": ["The Born charges, as means over directions and each element's atoms, are 2.43 for Sr, 1.68 for Mg and −2.74 for Sb. A line's dipole needn't follow from the mean Born charges, since their principal values run from −3.38 to −1.89 for Sb."]}, "run_times": {"this_property": ["r²SCAN+rVV10 finite-difference Γ-point phonons with their ground state (14 atoms, 108 k-points): 15 s on one H100 GPU.", "r²SCAN DFPT permittivity and Born charges with their ground state (14 atoms, 108 k-points, further k-points of its own for the field's response): 97 s on 16 vCPUs (AMD EPYC).", "Together these used 26 vCPU-minutes and 15 s of an H100."]}}